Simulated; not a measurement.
{"formula": "Pd9ZnBi2", "space_group": "P4/mmm", "property": "plasma frequency and Fermi velocity", "method": {"name": "r²SCAN", "program": "The DFT code and BoltzTraP2 26.3.1", "known_error": "In our tests on 28 metals, its plasma frequencies missed the measured ones by 13% in the median and were mostly too high, most of all in the magnets Fe and FeSn, at 1.7 and 2.6 times the measured."}, "notes": ["BoltzTraP2 interpolated the bands from 1734 irreducible k-points. The sums over the Fermi surface are at 300 K, without spin–orbit coupling. The plasma frequency is Drude's, unscreened. All electrons are taken to have one mean free path λ, which isn't calculated. Correlations that make electrons heavier are left out."], "structure": {"cell": {"a": 4.042, "c": 11.973}, "sites": [["Pd", "1a", 0, 0, 0], ["Pd", "2e", 0, 0.5, 0.5], ["Pd", "2g", 0, 0, 0.3323], ["Pd", "4i", 0, 0.5, 0.1537], ["Zn", "1c", 0.5, 0.5, 0], ["Bi", "2h", 0.5, 0.5, 0.3194]], "relaxed_in": "r²SCAN", "starting_structure": "a calculated one from the Alexandria database"}, "values": {"plasma_frequency_eV": 2.02, "rms_fermi_velocity_1e5_m_per_s": 2.94, "resistivity_times_mean_free_path_1e-16_ohm_m2": 43.1, "lowest_plasma_frequency_eV": 1.98, "highest_plasma_frequency_eV": 2.09, "resistivity_times_mean_free_path_along_best_axis_1e-16_ohm_m2": 40.3, "resistivity_times_mean_free_path_along_worst_axis_1e-16_ohm_m2": 44.6}, "ground_state": {"method": "r²SCAN", "program": "dft", "energy_above_hull_meV_per_atom": 1, "magnetic_order": "none"}, "notes_on_the_results": {"notes": ["The plasma frequency is 1.98 eV in the ab plane and 2.09 along c, with a root mean square of 2.02. On their own k-mesh, these sums have 0.29 states per eV and atom at the Fermi level.", "The resistivity times λ is 44.6 × 10⁻¹⁶ Ω m² in the ab plane and 40.3 along c, with a harmonic mean of 43.1."]}, "run_times": {"this_property": ["r²SCAN single point with band energies (12 atoms, 256 k-points, bands at 50 k-points): 20 s on 4 vCPUs (AMD EPYC).", "r²SCAN single point with band energies, 10 runs (12 atoms, 256 k-points): from 13 s (bands at 115 k-points) to 27 s (bands at 320 k-points) on 16 vCPUs (AMD EPYC), summing to 3.8 min.", "BoltzTraP2, band interpolation and Boltzmann transport, 5 runs (12 atoms): from 3 s (9 bands, 50 irreducible k-points) to 24 s (9 bands, 1,734 irreducible k-points) on 4 vCPUs (AMD EPYC), summing to 43 s.", "Together these used 65 vCPU-minutes."]}}